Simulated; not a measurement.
{"formula": "Y3ZnC", "space_group": "Pm-3m", "property": "a calculation that gave no result", "of": {"calculation": "magnetocrystalline anisotropy", "settings": {"functional": "r2SCAN", "self-consistent": false}}, "method": {"name": "magnetocrystalline anisotropy, for the crystal as relaxed in r²SCAN", "program": "dft"}, "notes": ["The remaining notes are on the crystal's structure and ground state.", "r²SCAN can give a metal moments that are too large, or that the real one lacks, and can choose the wrong order."], "structure": {"cell": {"a": 4.884}, "sites": [["Y", "3c", 0, 0.5, 0.5], ["Zn", "1a", 0, 0, 0], ["C", "1b", 0.5, 0.5, 0.5]], "relaxed_in": "r²SCAN", "starting_structure": "a calculated one from the Alexandria database"}, "ground_state": {"method": "r²SCAN", "program": "dft", "energy_above_hull_meV_per_atom": 59, "magnetic_order": "ferromagnetic"}, "notes_on_the_results": {"notes": ["No orbital moments are given, since the spins' response to spin–orbit coupling could not be solved. By its cubic symmetry the crystal has no anisotropy of second order."]}, "run_times": {"this_calculation": ["r²SCAN single point with force-theorem magnetic anisotropy, stopped by an error (5 atoms, 500 k-points, spin-polarised): 8 s on 16 vCPUs (Intel Xeon)."]}}